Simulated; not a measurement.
{"formula": "Rb2Na(CO3)2", "space_group": "R-3m", "property": "orbital make-up of the electronic states", "method": {"name": "r²SCAN, with Löwdin's projections of the states", "program": "our DFT code", "known_error": "In our tests on 61 crystals, our DFT code and VASP agreed within 0.05 eV on a centre and 1 point on a share nine times in ten, but another choice of orbitals often changes a share by 10 to 60% of itself, and typically moves a centre by 0.1 eV, or by 0.3 for an early metal's d and 0.7 for a metal's p."}, "notes": ["Our DFT code projects the states on free atoms' orbitals, made orthogonal by Löwdin's method, and our own script averages over energy, so counts and shares are approximate.", "A shell's centre is the mean energy of the middle 80% of its filled states, over all its element's atoms, and its marks are the means around their 10% and 90% points. Its count includes its share of the bonds, so a formally empty shell has one too.", "What a shell has below the lowest energy that is counted, as in the 2s bands of N, O and F, is left out, so its count can be short.", "Energies are from the Fermi level, and states are counted down to −12 eV, or −17 for Rb 4p. A shell may have gaps between its marks, so its centre is a mean and needn't be a level. Weight in a distant band can pull a mark far out, and the centre too.", "Densities of states are of both spins, and are converged to about 5%, except beside narrow peaks and in dips. Those at the Fermi level are averaged over about 0.1 eV, so beside a steep edge they take in its tail.", "The empty d shell of Rb isn't projected on, though those of Ca, Sr and Ba are. So the other atoms' figures take in part of that weight, and can read up to about a fifth higher than they would beside one of those three.", "The rest of the states lies in shells that aren't named, such as most elements' outer s, or in no orbital, as between the atoms. Most metals' empty p shells aren't projected on, so their neighbours' counts and shares take in part of that weight.", "These states are calculated without spin–orbit coupling, which would split Rb 4p.", "The remaining notes are on the crystal's structure and ground state.", "r²SCAN can give a metal moments that are too large, or that the real one lacks, and can choose the wrong order."], "caution": "The crystal's structure or ground state is in some doubt; see the notes after the results.", "structure": {"cell": {"a": 5.631, "c": 17.622}, "sites": [["Rb", "6c", 0, 0, 0.2155], ["Na", "3a", 0, 0, 0], ["C", "6c", 0, 0, 0.4104], ["O", "18h", 0.1313, 0.8687, 0.5896]], "relaxed_in": "r²SCAN", "starting_structure": "a calculated one from the Alexandria database"}, "values": {"filled_shells": {"Rb 4p": {"electrons_per_atom": 6.0, "centre_eV": -9.29, "lower_mark_eV": -9.6, "upper_mark_eV": -8.6}, "C 2p": {"electrons_per_atom": 1.4, "centre_eV": -5.95, "lower_mark_eV": -6.3, "upper_mark_eV": -5.4}, "O 2p": {"electrons_per_atom": 4.8, "centre_eV": -3.17, "lower_mark_eV": -6.9, "upper_mark_eV": -1.0}}, "states_at_the_fermi_level_per_eV_per_atom": 0.64, "mean_states_per_eV_per_atom_in_ranges_from_the_fermi_level": {"−1.5 to 0 eV": 0.41, "−0.3 to 0 eV": 0.3, "0 to 0.3 eV": 0.31, "0 to 1.5 eV": 0.061}, "shares_at_the_fermi_level_percent": {"O 2p": 98, "the rest": 2}, "states_at_the_fermi_level_per_eV_per_atom_of_its_element": {"C 2p": 0.001, "O 2p": 1.16}}, "ground_state": {"method": "r²SCAN", "program": "our DFT code", "energy_above_hull_meV_per_atom": 15, "magnetic_order": "ferromagnetic", "kind_of_order_is_decided_in_this_method": false}, "notes_on_the_results": {"notes": ["Within 1.5 eV of the Fermi level the density of states, per eV and atom and averaged over about 0.1 eV, is highest (1.43) at −1.45 eV. It stays above half of that from −2.18 to −1.27 eV, which reaches beyond those 1.5 eV. Within 1.5 eV of the Fermi level it is lowest (0.000) at the upper end of that range.", "The remaining notes are on the crystal's structure and ground state.", "The magnetic order is undecided, since a rougher run with opposed spins, which are slight within the atomic spheres, ended near or below parallel spins and wasn't followed up.", "The ground state's Fermi level lies about 0.1 eV above a gap of about 0.4 eV, with 1 electron between them for every 11 atoms, and about 0.3 eV below a gap of about 5.2 eV, with 1 hole between them for every 11 atoms. The crystal's carriers and moments are those of holes in its anions' p bands. A functional without exact exchange spreads such holes too far, and so can a hybrid on the same symmetric structure. A real crystal would probably trap them, on single anions or in bonds between two, and not be a magnetic metal."]}, "run_times": {"this_property": ["Our DFT code, r²SCAN single point with density of states (11 atoms, 8×8×8 k-mesh, 14×14×14 k-mesh for the density of states, spin-polarised): 45 s on 16 vCPUs (Intel Xeon)."]}}